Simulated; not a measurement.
{"formula": "Cr4P3", "space_group": "Cmcm", "property": "Bader charges", "method": {"name": "r²SCAN, with Bader's analysis of the density", "program": "our DFT code", "known_error": "In our tests on over 100 crystals, our DFT code's and VASP's mean charges of an element differed by 0.01 e in the median, and by about 0.3 e at most, in perchlorates, where our DFT code's match a calculation with all the electrons."}, "notes": ["Sites are numbered by element in the order of the structure's list, and are given only where an element's atoms differ by 0.05 e or more.", "A Bader charge is not an oxidation state: in a salt it's usually smaller, and in an alloy it also counts how the atoms share the space.", "Our own script averages the atoms' charges, and gives any maximum of the density on a bond between two like atoms of a non-metal or metalloid to those atoms.", "Electrons between the atoms, as in an electride, count as an atom's unless the density has a maximum there.", "The remaining notes are on the crystal's structure and ground state.", "r²SCAN puts the magnetic metals Cr, Fe and Co too low in energy beside many of their compounds, so one that has been made can seem unstable, most of all where that element is among its competing phases.", "r²SCAN can give a metal moments that are too large, or that the real one lacks, and can choose the wrong order.", "r²SCAN's large moments on Cr made several metals' volumes over 5% too large in our tests."], "structure": {"cell": {"a": 3.436, "b": 12.792, "c": 17.348}, "sites": [["Cr", "4a", 0, 0, 0], ["Cr", "4c", 0, 0.0552, 0.25], ["Cr", "8f", 0, 0.2622, 0.1632], ["Cr", "8f", 0, 0.3378, 0.5297], ["Cr", "8f", 0, 0.4629, 0.1179], ["P", "4c", 0, 0.4201, 0.25], ["P", "4c", 0, 0.698, 0.25], ["P", "8f", 0, 0.0919, 0.1143], ["P", "8f", 0, 0.1583, 0.5735]], "relaxed_in": "r²SCAN", "starting_structure": "a guess, made by putting other elements into another crystal's structure, and relaxing or resizing it with learned potentials"}, "values": {"mean_charges_e": {"Cr": 0.91, "P": -1.22}, "charges_of_unlike_sites_e": {"Cr1": 0.6, "Cr2": 1.03, "Cr3": 1.02, "Cr4": 0.92, "Cr5": 0.89, "P1": -1.1, "P2": -1.01, "P3": -1.25, "P4": -1.35}, "mean_basin_volumes_Å3": {"Cr": 10.2, "P": 18.1}}, "ground_state": {"method": "r²SCAN", "program": "our DFT code", "energy_above_hull_meV_per_atom": 1, "magnetic_order": "antiferromagnetic"}, "run_times": {"this_property": ["Our DFT code, r²SCAN single point with Bader charges (56 atoms, 120 k-points, spin-polarised): 8.7 min on 16 vCPUs (Intel Xeon)."]}}